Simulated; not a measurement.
{"formula": "CaZnOS", "space_group": "Cmc2_1", "property": "dielectric response", "method": {"name": "r²SCAN perturbation theory, at 0 K", "program": "dft", "known_error": "In our tests against measurements, in r²SCAN, electronic permittivities of main-group and closed-shell compounds were typically 4% too high (65 crystals), and static ones under 20 were 4% off (85, mostly measured at room temperature)."}, "notes": ["The indices and the reflectance, at normal incidence, hold well below the gap and above the vibrations, and the polarisability is by Clausius and Mossotti's relation. A single permittivity is a mean over directions, and the single index and the reflectance follow from the mean electronic permittivity. The principal indices are listed lowest first, and the birefringence is their spread.", "Tensors have x along a and y in the plane of a and b, and a Born tensor is that of the atom at its site's listed position, with a row for each direction of the field.", "The listed frequencies are harmonic, at Γ and transverse, with each degenerate set given once. Stability away from Γ wasn't calculated.", "The static permittivity is for a cell that keeps its shape, so it leaves out any part from a piezoelectric strain.", "The remaining notes are on the crystal's structure and ground state.", "The gap in r²SCAN is typically 20 to 30% too narrow, by our tests."], "caution": "Some of these results are doubtful; see the notes after them.", "values": {"static_permittivity": 9.77, "electronic_permittivity": 4.31, "ionic_permittivity": 5.46, "refractive_index": 2.08, "principal_refractive_indices": [2.022, 2.038, 2.166], "birefringence": 0.143, "reflectance_below_the_gap": 0.122, "electronic_polarisability_Å3_per_formula_unit": 8.81, "static_permittivity_tensor": [[11.2, 0, 0], [0, 9.32, 0], [0, 0, 8.8]], "electronic_permittivity_tensor": [[4.69, 0, 0], [0, 4.15, 0], [0, 0, 4.09]], "born_charges_e": [{"site": "Ca", "mean": 2.41, "tensor": [[2.57, 0, 0], [0, 2.29, 0.12], [0, 0.26, 2.38]]}, {"site": "Zn", "mean": 2.0, "tensor": [[2.09, 0, 0], [0, 2.05, 0.03], [0, -0.19, 1.86]]}, {"site": "O", "mean": -2.33, "tensor": [[-2.18, 0, 0], [0, -2.5, -0.41], [0, -0.23, -2.31]]}, {"site": "S", "mean": -2.08, "tensor": [[-2.48, 0, 0], [0, -1.83, 0.11], [0, 0.09, -1.93]]}], "infrared_active_frequencies_cm-1": [81, 126, 153, 165, 186, 214, 225, 235, 247, 250, 274, 274, 372, 390, 436, 540, 558], "permittivity_that_each_adds": [0.0, 0.11, 0.0, 0.0, 0.16, 0.08, 0.53, 1.59, 0.52, 0.52, 0.55, 0.04, 0.57, 0.32, 0.15, 0.09, 0.21], "other_optical_frequencies_cm-1": [100, 127, 245, 364], "highest_polar_longitudinal_frequency_cm-1": 613}, "structure": {"cell": {"a": 3.75, "b": 13.137, "c": 5.711}, "sites": [["Ca", "4a", 0, 0.1581, 0], ["Zn", "4a", 0, 0.4357, 0.0911], ["O", "4a", 0, 0.4348, 0.4376], ["S", "4a", 0, 0.1671, 0.495]], "relaxed_in": "r²SCAN", "starting_structure": "a calculated one from the Open Quantum Materials Database"}, "ground_state": {"method": "r²SCAN", "program": "dft", "energy_above_hull_meV_per_atom": 24, "magnetic_order": "none"}, "notes_on_the_results": {"notes": ["The k-mesh may be coarse for the vibrations. It wasn't refined further, since a small error in their forces would change the static permittivity by under 4%.", "Of the 5.46 that the ions add to the mean permittivity, 1.59 comes from the vibration at 235 cm⁻¹ (kinetic energy 76% S and 16% Zn), 0.57 from that at 372 cm⁻¹ (80% O and 17% Ca) and 0.55 from that at 274 cm⁻¹ (59% S and 27% Zn). The lowest vibration that adds 0.1 or more is at 126 cm⁻¹ (39% Ca, 30% Zn and 26% S), and adds 0.11. The polar vibrations' mean frequency, weighted by what each adds and taken over inverse squares, is 253 cm⁻¹.", "The lowest optical vibration's kinetic energy is 43% Zn, 31% Ca and 20% S, and the highest one's 92% O.", "The remaining notes are on the crystal's structure and ground state.", "Another structure of this formula, one from the Materials Project in space group P6_3mc, lies 19 meV per atom below the crystal."]}, "run_times": {"this_property": ["r²SCAN DFPT Γ-point phonons, permittivity and Born charges with their ground state (8 atoms, 72 k-points, further k-points of its own for the field's response): 49 s on 16 vCPUs (Intel Xeon)."]}}